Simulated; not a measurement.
{"formula": "USI3", "space_group": "Imma", "property": "relaxed structure and formation energy", "method": {"name": "r²SCAN+rVV10", "program": "dft", "known_error": "On compounds of Pa to Cm in our tests, with or without rVV10, it missed over 50 measured formation enthalpies by 0.07 to 0.08 eV per atom and 147 volumes by 2.2% on average. Its competing phases and elements may have used any of our builds. Put on one zero, their energies agreed within 0.13 meV per atom in nine of ten, but about one magnetic run in fifty ended in another state."}, "notes": ["A learned potential took the relaxation's first steps, and DFT finished it. No distortion of lower symmetry was looked for, except any that an order of spins or orbitals brings, so the crystal may be unstable against one.", "In our tests the cohesive energies of Th to Cm missed by up to 1 eV per atom.", "A label such as I1 counts that element's sites, in the structure's order.", "A partly filled 5f shell has several states in r²SCAN, and a calculation can end in one that is up to 0.1 eV per atom above the lowest, with another gap and another ranking of the magnetic orders.", "The moments on uranium are the spins alone, without the orbital moment, which opposes the spin and is usually as large or larger. The real moments on uranium, and their order, may be quite different, or they may vanish.", "Uranium has no stable isotope, so this crystal is radioactive.", "The calculation leaves out spin–orbit coupling, which may narrow its gap.", "r²SCAN+rVV10 can choose the wrong magnetic order, or give one to a crystal that really has none."], "structure": {"cell": {"a": 8.315, "b": 11.707, "c": 8.303}, "sites": [["U", "4c", 0.25, 0.25, 0.25], ["S", "4e", 0, 0.25, 0.0705], ["I", "4e", 0, 0.25, 0.5204], ["I", "8g", 0.25, 0.0044, 0.25]], "relaxed_in": "r²SCAN+rVV10", "before_relaxation": {"source": "a calculated one from the Alexandria database", "space_group": "Imma", "cell": {"a": 8.373, "b": 12.864, "c": 9.234}, "sites": [["U", "4c", 0.25, 0.25, 0.25], ["S", "4e", 0, 0.25, 0.0911], ["I", "4e", 0, 0.25, 0.494], ["I", "8g", 0.25, 0.0256, 0.25]]}}, "values": {"formation_energy_eV_per_atom": -0.996, "cohesive_energy_eV_per_atom": 3.68, "band_gap_eV": 0.91, "gap_is_direct": false, "least_direct_gap_eV": 0.92, "density_g_per_cm3": 5.35, "volume_Å3_per_atom": 40.41, "magnetic_order": "antiferromagnetic", "kind_of_order_is_decided_in_this_method": null, "net_moment_μB_per_formula_unit": 0.0, "dimensions_of_bonding": 1, "is_polar": false, "nearest_neighbours_Å": {"U–S": 2.56, "U–I": 2.88}, "neighbours": {"U": "2 S at 2.56 Å (180° apart) and 4 I (2 at 2.88 and 2 at 3.06 Å) [US₂I₄ octahedron, angles 83 to 97°]", "S": "2 U at 2.56 Å (109° apart)", "I1": "2 U at 3.06 Å (86° apart)", "I2": "1 U at 2.88 Å"}}, "notes_on_the_results": {"notes": ["Through its 2 S and 4 I, U shares edges with 2 U.", "The strongest bonds, judged by their lengths, form chains, and the shortest contact between those is I–I at 4.10 Å.", "The formation energy is relative to α-U, orthorhombic S₈ and solid I₂.", "No energy above the hull was calculated in this method.", "Its gap is called direct or indirect in the zone of the magnetic cell, which is twice as large as the crystal's primitive cell and folds its bands. r²SCAN puts the filled 5f levels of uranium too high and the empty ones too low, so the real gap may be much wider than r²SCAN's, as it was by 1.5 to 2 eV in our tests of three dioxides.", "The gap can differ in other magnetic orders that lie close in energy.", "The f electrons can settle in several states here, and a plain start needn't reach the lowest. So after a first relaxation and search of the magnetic orders, the DFT code searched for it, on coarse settings and with no symmetry imposed. The r²SCAN+rVV10 structure and order were then found again, starting from that search's orbitals. A lower state may still exist, as in a larger cell. Each search of the orbitals was also tried with a negligible U, of 10⁻⁶ eV, which can change where it ends. The crystal isn't compared with competing phases, since their orbitals weren't searched in that way. The ground state wasn't run with spin–orbit coupling."]}, "run_times": {"relaxation_and_ground_state": ["The learned potential PET-OMat, first guess at the structure, which DFT may not use (10 atoms): 12 s on 4 vCPUs (Intel Xeon).", "r²SCAN+rVV10 single point, 2 runs (10 atoms): 17 s (48 k-points, light settings) and 38 s (3×3×3 k-mesh, spin-polarised) on 4 vCPUs (Intel Xeon).", "r²SCAN+rVV10 single point, 8 runs (spin-polarised, light settings): from 11 s (10 atoms, 48 k-points) to 34 s (20 atoms, 32 k-points) on 16 vCPUs (Intel Xeon), summing to 3.0 min.", "r²SCAN+rVV10 relaxation, 6 runs (spin-polarised): from 44 s (10 atoms, 5×5×5 k-mesh, 2 steps) to 16 min (20 atoms, 64 k-points, 8 steps) on 16 vCPUs, summing to 29 min.", "r²SCAN+rVV10 relaxation (20 atoms, 72 k-points, spin-polarised, 8 steps): 16 min on 32 vCPUs (Intel Xeon).", "r²SCAN+rVV10 relaxation, 3 runs (10 atoms, spin-polarised, 2 steps): from 4.8 min (48 k-points) to 7.4 min (5×5×5 k-mesh) on 4 vCPUs (Intel Xeon), summing to 18 min.", "r²SCAN+rVV10 single point, 6 runs (spin-polarised): from 36 s (20 atoms, 24 k-points, light settings) to 9.2 min (20 atoms, 72 k-points) on 16 vCPUs (Intel Xeon), summing to 15 min.", "r²SCAN+rVV10 single point, 18 runs: from 64 s (10 atoms, 48 k-points, light settings) to 14 min (20 atoms, 24 k-points, spin-polarised) on 4 vCPUs (Intel Xeon), summing to 79 min.", "r²SCAN+rVV10 search for the lowest filling of the orbitals, 6 runs (spin-polarised, light settings): from 70 s (10 atoms, 2×2×2 k-mesh) to 9.4 min (20 atoms, 4 k-points) on 4 vCPUs (Intel Xeon), summing to 26 min.", "r²SCAN+rVV10 single point with band energies (20 atoms, 64 k-points, bands at 66 k-points, spin-polarised): 8.1 min on 16 vCPUs (Intel Xeon).", "r²SCAN+rVV10 single point with band energies (20 atoms, 64 k-points, bands at 26 k-points, spin-polarised): 21 min on 4 vCPUs (Intel Xeon).", "Together these used 33 vCPU-hours."]}}